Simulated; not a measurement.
{"formula": "Ba6Sb3As", "space_group": "P2_1/c", "property": "Bader charges", "method": {"name": "r²SCAN+rVV10, with Bader's analysis of the density", "program": "our DFT code", "known_error": "In our tests on over 100 crystals, our DFT code's and VASP's mean charges of an element differed by 0.01 e in the median, and by about 0.3 e at most, in perchlorates, where our DFT code's match a calculation with all the electrons."}, "notes": ["A Bader charge is not an oxidation state: in a salt it's usually smaller, and in an alloy it also counts how the atoms share the space.", "Our own script averages the atoms' charges, and gives any maximum of the density on a bond between two like atoms of a non-metal or metalloid to those atoms.", "The values leave out spin–orbit coupling.", "The remaining notes are on the crystal's structure and ground state.", "Without spin–orbit coupling, a narrow gap in r²SCAN+rVV10 of a compound of Sb, Te, Hg or Tl can be too wide as well as too narrow."], "values": {"mean_charges_e": {"Ba": 1.27, "Sb": -1.91, "As": -1.92}, "mean_basin_volumes_Å3": {"Ba": 34.8, "Sb": 66.2, "As": 49.6}}, "structure": {"cell": {"a": 8.447, "b": 9.091, "c": 14.573, "beta": 125.28}, "sites": [["Ba", "4e", 0.1226, 0.1811, 0.431], ["Ba", "4e", 0.2501, 0.6938, 0.427], ["Ba", "4e", 0.4059, 0.0765, 0.2571], ["Sb", "2a", 0, 0, 0], ["Sb", "4e", 0.2208, 0.081, 0.749], ["As", "2d", 0.5, 0, 0.5]], "relaxed_in": "r²SCAN+rVV10", "starting_structure": "a calculated one from the Alexandria database"}, "ground_state": {"method": "r²SCAN+rVV10", "program": "our DFT code", "energy_above_hull_meV_per_atom": 67, "magnetic_order": "none"}, "run_times": {"this_property": ["Our DFT code, r²SCAN+rVV10 single point with Bader charges (20 atoms, 54 k-points): 31 s on 16 vCPUs (AMD EPYC)."]}}